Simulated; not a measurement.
{"formula": "Na3RuH7", "space_group": "P4_2/mnm", "property": "Mössbauer parameters", "of": {"nucleus": "99Ru"}, "method": {"name": "r²SCAN", "program": "dft", "known_error": "In our tests its isomer shifts missed 11 measured ones by 0.06 mm/s on average, of a range of 1.9."}, "notes": ["The parameters are for atoms at rest. Velocities are for the γ ray of 89.4 keV. The coupling is eQVzz, for the excited level's tabulated quadrupole moment Q of +231 mb (Stone, IAEA, INDC(NDS)-0833, 2021).", "The isomer shift is against Ru metal, from the density at the nucleus by a straight line that is fitted to the measured shifts of 11 sites. Four of those are complex ions, which we calculated in salts of our own choice. We haven't compared this nucleus's calculated couplings with measured ones.", "The remaining notes are on the crystal's structure and ground state.", "The gap in r²SCAN is typically 20 to 30% too narrow, by our tests."], "structure": {"cell": {"a": 9.477, "c": 5.244}, "sites": [["Na", "4f", 0.1158, 0.1158, 0], ["Na", "8i", 0.2003, 0.4663, 0], ["Ru", "4g", 0.2018, 0.7982, 0], ["H", "4g", 0.3248, 0.6752, 0], ["H", "8i", 0.0688, 0.6747, 0], ["H", "8j", 0.2577, 0.2577, 0.207], ["H", "8j", 0.3955, 0.3955, 0.3027]], "relaxed_in": "r²SCAN", "starting_structure": "a measured one, of the deuterated compound, from the Crystallography Open Database"}, "values": {"sites": {"Ru": {"isomer_shift_mm_per_s": -0.09, "quadrupole_coupling_mm_per_s": -0.64, "Vzz_1e21_V_per_m2": -8.26, "asymmetry": 0.34, "Vzz_axis": "at right angles to c (towards a neighbouring H)"}}}, "ground_state": {"method": "r²SCAN", "program": "dft", "energy_above_hull_meV_per_atom": 0, "magnetic_order": "none"}, "notes_on_the_results": {"notes": ["By Löwdin's projections, Ru's d orbitals hold 7.54 electrons, and dxy + dx²−y² − (dxz + dyz)/2 − dz² is −0.52, with z along the axis of Vzz. These counts move charge from anions to cations, so they compare only between sites with like neighbours, and to about 0.03 electron. A positive imbalance makes Vzz more positive, but uneven p orbitals, which aren't counted, often outweigh it."]}, "run_times": {"this_property": ["r²SCAN single point with electric field gradients (44 atoms, 80 k-points): 6 s on 16 vCPUs (AMD EPYC).", "r²SCAN single point (44 atoms, 80 k-points): 11 s on 16 vCPUs (AMD EPYC).", "Together these used 4.5 vCPU-minutes."]}}